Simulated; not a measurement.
{"formula": "GdCuOSe", "space_group": "P4/nmm", "property": "orbital make-up of the electronic states", "method": {"name": "r²SCAN, with Löwdin's projections of the states", "program": "our DFT code", "known_error": "In our tests on 61 crystals, our DFT code and VASP agreed within 0.05 eV on a centre and 1 point on a share nine times in ten, but another choice of orbitals often changes a share by 10 to 60% of itself, and typically moves a centre by 0.1 eV, or by 0.3 for an early metal's d and 0.7 for a metal's p."}, "notes": ["Our DFT code projects the states on free atoms' orbitals, made orthogonal by Löwdin's method, and our own script averages over energy, so counts and shares are approximate.", "A shell's centre is the mean energy of the middle 80% of its filled states, over all its element's atoms, and its marks are the means around their 10% and 90% points. Its count includes its share of the bonds, so a formally empty shell has one too.", "What a shell has below the lowest energy that is counted, as in the 2s bands of N, O and F, is left out, so its count can be short.", "r²SCAN puts Gd's filled 4f states about 3 eV too high, and its empty ones too low.", "Energies are from the valence-band top, and states are counted down to −12 eV. A shell may have gaps between its marks, so its centre is a mean and needn't be a level. Weight in a distant band can pull a mark far out, and the centre too.", "The shares of the highest filled and the lowest empty state are means over any states that are degenerate with them. Those within 0.3 eV can differ, since a flatter band nearby can outweigh that state.", "The d shell of Gd is wide enough to take in part of the neighbours' states, so its weight in the filled states can be too high.", "These states are calculated without spin–orbit coupling, which would split Gd 4f and Se 4p.", "The remaining notes are on the crystal's structure and ground state.", "The gap in r²SCAN is typically 20 to 30% too narrow, by our tests.", "r²SCAN can choose the wrong magnetic order, or give one to a crystal that really has none."], "caution": "Some of these results are doubtful; see the notes after them.", "structure": {"origin_choice": 2, "cell": {"a": 3.909, "c": 8.742}, "sites": [["Gd", "2c", 0.25, 0.25, 0.3677], ["Cu", "2a", 0.75, 0.25, 0], ["O", "2b", 0.75, 0.25, 0.5], ["Se", "2c", 0.25, 0.25, 0.8215]], "relaxed_in": "r²SCAN", "starting_structure": "a calculated one from the Materials Project"}, "values": {"filled_shells": {"Gd 5d": {"electrons_per_atom": 1.3, "centre_eV": -4.36, "lower_mark_eV": -5.7, "upper_mark_eV": -2.0}, "Gd 4f": {"electrons_per_atom": 7.1, "centre_eV": -4.7, "lower_mark_eV": -5.1, "upper_mark_eV": -4.1}, "Cu 3d": {"electrons_per_atom": 9.8, "centre_eV": -2.12, "lower_mark_eV": -3.8, "upper_mark_eV": -0.9}, "O 2p": {"electrons_per_atom": 4.8, "centre_eV": -4.06, "lower_mark_eV": -5.4, "upper_mark_eV": -2.8}, "Se 4p": {"electrons_per_atom": 4.9, "centre_eV": -3.68, "lower_mark_eV": -5.8, "upper_mark_eV": -0.7}}, "shares_within_0.3_eV_of_the_valence_band_top_percent": {"Se 4p": 49, "Cu 3d": 42, "Gd 5d": 3, "O 2p": 2, "Gd 4f": 1, "the rest": 2}, "shares_within_0.3_eV_of_the_conduction_band_bottom_percent": {"Gd 4f": 21, "Se 4p": 11, "Gd 5d": 11, "O 2p": 1, "Cu 3d": 1, "the rest": 56}, "shares_of_the_highest_filled_state_percent": {"Se 4p": 53, "Cu 3d": 40, "O 2p": 4, "Gd 5d": 2, "the rest": 1}, "shares_of_the_lowest_empty_state_percent": {"Se 4p": 12, "Gd 5d": 7, "Gd 4f": 3, "Cu 3d": 1, "the rest": 77}}, "ground_state": {"method": "r²SCAN", "program": "our DFT code", "energy_above_hull_meV_per_atom": 0, "magnetic_order": "antiferromagnetic"}, "notes_on_the_results": {"notes": ["The rest of the states lies in shells that aren't named, such as most elements' outer s, or in no orbital, as between the atoms. At the conduction-band bottom it is so large that the named shells are a poor description. Most metals' empty p shells aren't projected on, so their neighbours' counts and shares take in part of that weight."]}, "run_times": {"this_property": ["Our DFT code, r²SCAN single point with density of states (8 atoms, 147 k-points, 1,372-point k-mesh for the density of states, spin-polarised): 46 s on 16 vCPUs (AMD EPYC)."]}}